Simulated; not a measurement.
{"formula": "Na4TlY3O8", "space_group": "R-3m", "property": "band gap", "method": {"name": "HSE06, without phonons or spin–orbit coupling, but for the values that name the coupling", "program": "dft", "known_error": "In our tests on 150 semiconductors to which it gave 1 to 4 eV, HSE06 missed the measured gap by 0.3 eV on average, and was up to about 1 eV too narrow in ionic ones."}, "notes": ["Whether the gap is direct is left open, since the calculated cell is nearly 4 copies of a smaller one, whose bands it folds together.", "The change that spin–orbit coupling makes to the gap is from HSE06 made self-consistent with it."], "structure": {"cell": {"a": 6.77, "c": 16.578}, "sites": [["Na", "3a", 0, 0, 0], ["Na", "9e", 0.5, 0, 0], ["Tl", "3b", 0, 0, 0.5], ["Y", "9d", 0.5, 0, 0.5], ["O", "6c", 0, 0, 0.2367], ["O", "18h", 0.164, 0.836, 0.093]], "relaxed_in": "r²SCAN", "starting_structure": "a calculated one from the Alexandria database"}, "values": {"band_gap_eV": 2.98, "gap_type": null, "least_direct_gap_eV": null, "band_gap_with_spin_orbit_eV": 2.98}, "ground_state": {"method": "r²SCAN", "program": "dft", "energy_above_hull_meV_per_atom": 23, "band_gap_eV": 2.14, "band_gap_with_spin_orbit_eV": 2.13, "magnetic_order": "none"}, "run_times": {"this_property": ["HSE06 single point with band energies (16 atoms, 50 k-points, bands at 2 k-points): 22 s on 16 vCPUs (Intel Xeon).", "HSE06 single point (16 atoms, 16 k-points): 12 s on 16 vCPUs (Intel Xeon).", "HSE06+SOC single point (16 atoms, 16 k-points): 63 s on 16 vCPUs (Intel Xeon).", "Together these used 26 vCPU-minutes."]}}